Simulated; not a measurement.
{"material": "amorphous In₄₀Sn₂₃Zn₂₃W₁₄ oxide", "nominal_atomic_percent": {"In": 14.76, "O": 63.1, "Sn": 8.49, "W": 5.17, "Zn": 8.49}, "how_its_cells_were_made": "The learned potential PET-MAD-S 1.6 cooled 6 melts of about 99 atoms (starting temperature 3200 to 3800 K) at 70 to 220 K/ps, with its pressure corrected to DFT's, to 45% of their starting temperature, and then to 300 K in a few ps. VASP, in r²SCAN+rVV10 without spin, then relaxed each glass's atoms and volume at 0 K. Springs kept the hot anions from pairing. So fast a quench leaves more disorder than a real glass has, and the composition may really crystallise or unmix.", "cell": "Number 6 of 6. One cell's values scatter about the glass's.", "atoms_in_the_cell": {"In": 16, "O": 64, "Sn": 8, "W": 5, "Zn": 9}, "structure": {"method": "A learned potential's quench, last relaxed in r²SCAN+rVV10 by our DFT code.", "cubic_cell_side_angstrom": 10.885, "positions_angstrom": {"In": [[1.8, 9.22, 10.3], [9.68, 2.92, 3.01], [6.88, 0.11, 6.42], [10.23, 10.11, 8.13], [1.27, 1.97, 9.21], [9.03, 9.67, 4.12], [6.13, 4.0, 1.87], [8.94, 6.24, 2.2], [4.37, 9.07, 1.74], [1.43, 0.28, 2.44], [9.31, 7.63, 9.9], [2.61, 3.17, 3.07], [6.82, 0.85, 2.94], [0.62, 5.32, 4.78], [4.09, 2.32, 7.81], [9.47, 2.31, 6.67]], "O": [[0.69, 7.39, 5.66], [6.21, 9.71, 2.54], [7.41, 6.82, 8.94], [10.71, 1.46, 1.82], [3.45, 8.67, 8.73], [0.23, 8.43, 9.41], [8.17, 6.17, 6.33], [0.46, 1.7, 7.34], [6.13, 1.59, 7.75], [2.52, 4.89, 0.86], [5.88, 5.58, 5.16], [10.4, 2.48, 4.87], [1.73, 6.47, 3.31], [7.65, 3.49, 5.56], [10.85, 4.74, 6.71], [4.54, 7.57, 3.22], [8.65, 0.59, 7.65], [9.69, 7.95, 3.1], [2.79, 9.54, 5.27], [2.6, 7.88, 1.23], [0.29, 0.26, 9.86], [3.07, 6.23, 6.5], [0.15, 3.38, 10.3], [7.61, 2.75, 2.7], [7.91, 0.51, 4.71], [4.93, 4.0, 7.04], [2.48, 3.58, 8.59], [9.13, 8.36, 7.8], [8.62, 10.58, 2.14], [8.47, 3.57, 8.17], [8.59, 1.78, 10.55], [0.73, 3.97, 2.72], [9.43, 5.18, 4.1], [10.82, 6.65, 1.06], [2.28, 3.97, 5.1], [7.41, 8.66, 5.34], [3.31, 1.02, 9.26], [10.32, 10.06, 5.72], [2.28, 6.29, 8.99], [2.68, 1.78, 1.17], [6.44, 9.66, 8.07], [4.52, 3.05, 10.28], [7.91, 7.28, 0.69], [5.78, 0.44, 10.32], [7.06, 4.46, 10.79], [8.62, 9.8, 10.39], [5.32, 7.44, 7.17], [4.24, 4.42, 3.13], [5.05, 1.54, 4.18], [9.43, 4.33, 1.28], [5.07, 5.72, 1.03], [5.59, 8.38, 10.83], [5.2, 10.12, 5.37], [0.8, 9.53, 3.71], [9.74, 5.56, 9.61], [5.37, 1.86, 1.54], [3.58, 10.27, 0.13], [0.56, 9.7, 1.14], [1.29, 9.66, 7.38], [2.12, 1.4, 4.06], [3.47, 10.55, 2.96], [4.77, 5.89, 9.21], [3.26, 1.19, 6.24], [7.18, 5.51, 3.05]], "Sn": [[0.75, 8.01, 2.35], [9.77, 0.25, 0.51], [0.53, 4.74, 0.84], [8.9, 3.77, 10.22], [5.01, 9.71, 9.46], [6.32, 6.4, 10.53], [3.49, 6.17, 2.24], [7.31, 7.9, 7.23]], "W": [[3.77, 6.91, 8.0], [3.85, 0.32, 4.73], [1.07, 9.12, 5.69], [4.21, 1.48, 0.17], [7.57, 5.15, 4.9]], "Zn": [[3.37, 4.69, 10.02], [4.08, 4.74, 5.46], [7.48, 9.21, 1.08], [6.68, 3.51, 7.43], [9.39, 5.45, 7.72], [1.35, 2.26, 5.71], [5.82, 8.47, 4.29], [7.44, 0.9, 9.24], [1.4, 5.0, 7.85]]}}, "density": {"method": "The volume that VASP's r²SCAN+rVV10 gave after the learned potential's quench.", "known_error": "It was 4% from the measured density (root mean square) in 45 oxide glasses and dense films.", "g_per_cm3": 6.85}, "thermal_conductivity": {"method": "Calculated by the harmonic theory of Allen and Feldman, in r²SCAN+rVV10 without spin, by our plane-wave PAW DFT code. That relaxed the cell's atoms again at its volume, to 0.003 eV/Å, and found its force constants by perturbation theory, at 500 eV and Γ. They were interpolated to 4×4×4 wavevectors, with the long-ranged forces of the Born charges. A mode's diffusivity sums its couplings to the others by the heat flux, and we gave that sum's delta function a Gaussian's standard deviation of 0.99 meV, which is four spacings of the lower half of the modes. The modes have Bose–Einstein statistics, and the structure is frozen at every temperature. Anharmonicity, the long free paths of sound waves, any electrons' heat and a film's interfaces are left out.", "known_error": "It usually reads low, and it failed its check on films. For about 55 bulk oxide glasses at room temperature, it gave a median 0.8 of the measured value, and 0.65 to 1.1 for eight in ten. About a quarter of those were measured as diffusivities, which we multiplied by our own heat capacities. For 19 oxide and nitride films the median was 0.8 too, but that range was 0.5 to 1.6, and it predicted the changes between one laboratory's films no better than assuming none. In–Zn and In–Ga–Zn oxides read 0.45 to 0.75, and no oxide of Hf or Zr could be checked. Other temperatures are nearly unchecked, and the cold values can be much lower still, as Si₃N₄'s was at 100 K.", "cautions": ["Some of these results are doubtful; see the notes after them."], "at_300_k_w_per_m_k": 0.749, "along_x_y_and_z_at_300_k_w_per_m_k": [0.82, 0.711, 0.715], "by_temperature_w_per_m_k": {"100 K": 0.424, "150 K": 0.554, "200 K": 0.644, "250 K": 0.706, "300 K": 0.749, "400 K": 0.802, "500 K": 0.831, "600 K": 0.848}, "notes_on_the_results": {"cautions": ["In this cell, some interpolated modes away from Γ are imaginary, and are left out."]}}, "dielectric_response": {"method": "Perturbation theory in r²SCAN+rVV10 by our DFT code, on a shifted 2×2×2 mesh, with the ions' part from the harmonic modes at Γ. One soft mode can dominate that part in a cell.", "known_error": "These weren't themselves checked against measurements. In 356 oxide cells both constants were a median 2% above those of a method in VASP, whose static constant erred by about 25% against measured oxides. That one was 1.6 to 1.8 times too high for five of nine films with much La or Zr, and only 0.4 to 0.6 of the four highest measured constants, those of Nb₂O₅, SrTa₂O₆, LaLuO₃ and a bismuth borate.", "electronic_dielectric_constant": 4.41, "static_dielectric_constant": 18.1, "mean_born_charges_e": {"In": 3.42, "O": -2.13, "Sn": 4.14, "W": 5.73, "Zn": 2.21}}, "notes_on_the_results": {"remarks": ["1 of the 6 melts showed Bragg peaks at first, and ended amorphous only when cooled again, faster."]}, "run_times": ["r²SCAN+rVV10 relaxation, perturbation theory with a field and Allen–Feldman sums in our DFT code (102 atoms): 599 s on 16 vCPUs (AMD EPYC)."]}